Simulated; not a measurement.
{"formula": "KNdTe4", "space_group": "P4/nbm", "property": "refractive index and optical absorption", "method": {"name": "r²SCAN+rVV10 by independent particles, moved to HSE06's gap, without excitons, local fields, phonons or spin–orbit coupling", "program": "our DFT code"}, "notes": ["Local fields, which are strong in a molecule or a molecular ion, would lower the index most along its bonds, and can halve the birefringence. If p, d or f levels of Te form a band edge, spin–orbit coupling mixes them, which can brighten a weak or forbidden transition, though not one that parity forbids, and can shrink the spread between polarisations. The 4f electrons of Nd are held in the core, so every transition from or to them is missing, and the real crystal can absorb light below these onsets.", "The onsets share the error of HSE06's gap. In our tests on six semiconductors with 4f electrons in the core, HSE06's gap was narrower than the measured one, mostly an edge of absorption, by 0.35 eV on average and by up to 0.6.", "The remaining notes are on the crystal's structure and ground state.", "Nd is calculated as trivalent, with its 4f electrons held in the core, so their moment and levels are left out. Its PAW file is pslibrary's, regenerated with an added f projector that was set by agreement with VASP.", "Without spin–orbit coupling, a narrow gap in r²SCAN+rVV10 of a compound of Sb, Te, Hg or Tl can be too wide as well as too narrow.", "The ground state's values with spin–orbit coupling are our DFT code's without it, plus the changes that VASP finds in r²SCAN, since our DFT code can't add it with our PAW files that hold 4f electrons in the core."], "caution": "Some of these results are doubtful; see the notes after them.", "structure": {"origin_choice": 2, "cell": {"a": 6.921, "c": 8.686}, "sites": [["K", "2a", 0.25, 0.25, 0], ["Nd", "2b", 0.25, 0.25, 0.5], ["Te", "8m", 0.1073, 0.8927, 0.2807]], "relaxed_in": "r²SCAN+rVV10", "starting_structure": "a measured one from the Crystallography Open Database"}, "values": {"refractive_index_at_long_wavelengths": 3.01, "electronic_permittivity": 9.07, "refractive_index_at_589_nm": 4.12, "refractive_index_at_589_nm_by_polarisation": {"across c": 4.67, "along c": 2.67}, "birefringence_at_long_wavelengths": 0.838, "birefringence_at_589_nm": 2.003, "abbe_number": null, "onset_of_direct_absorption_at_1_per_μm_eV": 1.87, "onset_above_band_gap_eV": 1.1, "onset_of_direct_absorption_at_10_per_μm_eV": 2.05, "direct_absorption_at_589_nm_per_μm": 15, "efficiency_of_an_ideal_solar_cell_0.5_μm_thick_by_direct_absorption_percent": 7.8}, "ground_state": {"method": "r²SCAN+rVV10", "program": "our DFT code", "energy_above_hull_meV_per_atom": 0, "magnetic_order_without_4f_moments": "none"}, "notes_on_the_results": {"notes": ["Every transition is moved up by 0.36 eV, which makes the least direct gap 1.57 eV, as in HSE06. The band gap in HSE06 is 0.77 eV, and without phonons nothing is absorbed between the two.", "The transition across r²SCAN+rVV10's least direct gap, at Γ, is forbidden or nearly so: its Kane energy 2|p|²/m is under 0.01 eV. The first transition at that point whose mean Kane energy is 1 eV or more lies 0.63 eV higher.", "Some polarisation reaches 1 per μm at 1.85 eV, and at 1.95 eV all of them do, a spread of 0.10 eV. By axis, it is first reached at 1.85 eV across c and 1.95 eV along c.", "Up to 9 eV, the mean ε₂, smoothed, has peaks of 13 at 3.3 eV, 9.3 at 5.4 eV and 7.5 at 6.6 eV.", "Light of 589 nm lies above the direct gap, so the index there is the real part of a complex one, which we haven't tested and which can change fast with the wavelength. The mean index rises by 0.0386 from 656 to 486 nm, for an Abbe number of 80.8, which doesn't count, since the crystal absorbs at or near those wavelengths.", "Sunlight (AM1.5G) offers 56.5 mA/cm² above the band gap of 0.77 eV, of which a film 500 nm thick on a mirror, with no reflection at its front, absorbs 18.4 by direct transitions. With only the radiative loss of a perfect absorber with that gap, a film's efficiency would be 7.8%. With so indirect a gap a real film also absorbs with a phonon's help, as silicon does, and could be far more efficient.", "Spin–orbit coupling, which is left out, narrows the least direct gap by an estimated 0.07 eV, and may move the onsets by as much."], "on_the_method": {"known_error": "We have no test with 4f electrons held in the core, and in our tests on 54 other crystals with direct gaps over 1.2 eV, it missed the refractive index measured below the gap by 3% on average."}}, "run_times": {"this_property": ["Our DFT code, HSE06 single point with band energies (12 atoms, 32 k-points, bands at 1 k-point): 2.1 min on 16 vCPUs (AMD EPYC).", "Our DFT code, r²SCAN+rVV10 single point with independent-particle optics, 2 runs (12 atoms, 72 k-points): 32 s (1 k-point for the optics, 31 empty bands) and 9.8 min (82 empty bands) on 4 vCPUs (AMD EPYC).", "Together these used 76 vCPU-minutes."]}}